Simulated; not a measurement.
{"formula": "La5GaTe8", "space_group": "I-4", "property": "Seebeck coefficient against doping and temperature", "of": {"carriers": "electrons"}, "method": {"name": "Boltzmann equation at a constant relaxation time, on r²SCAN's bands with spin–orbit coupling and without rVV10", "program": "The DFT code and BoltzTraP2 26.3.1", "known_error": "In our only tests with gaps over 1 eV in r²SCAN, on three oxides and TiCoSb, whose gaps reach 2.2 eV, it fell short of all 14 measured coefficients, typically by a third."}, "notes": ["Each mass is that of one parabolic band with as many electrons and the same conductivity or Seebeck coefficient. Those are of the electrons alone, and count the undoped crystal's own among them.", "The values without an axis are for grains of all orientations side by side.", "While one sign of carrier conducts, the coefficient depends on how the relaxation time changes with energy, and not on its length. The second set of values has scattering in proportion to the density of states, which in doped crystals missed measurements by more, nearly always falling short, and sometimes had the wrong sign.", "Doping only moves the Fermi level in the static crystal's bands, which is crude at 10²¹ per cm³. Phonon drag and polarons are left out, and whether the crystal can be so doped or so heated isn't calculated.", "The remaining notes are on the crystal's structure and ground state.", "Without spin–orbit coupling, a narrow gap in r²SCAN+rVV10 of a compound of Sb, Te, Hg or Tl can be too wide as well as too narrow."], "caution": "Some of these results are doubtful; see the notes after them.", "structure": {"cell": {"a": 9.654, "c": 9.678}, "sites": [["La", "2a", 0, 0, 0], ["La", "8g", 0.128, 0.2475, 0.6217], ["Ga", "2c", 0, 0.5, 0.25], ["Te", "8g", 0.0749, 0.1751, 0.2967], ["Te", "8g", 0.0757, 0.3232, 0.9432]], "relaxed_in": "r²SCAN+rVV10", "starting_structure": "a guess, made by putting other elements into another crystal's structure, and relaxing or resizing it with learned potentials"}, "values": {"net_doping_per_cm3": [1e+18, 1e+19, 1e+20, 1e+21], "seebeck_coefficient_microvolt_per_K": {"300 K": [-427, -236, -98, -67], "600 K": [-567, -373, -206, -115], "900 K": [-638, -475, -290, -149]}, "seebeck_coefficient_with_scattering_by_density_of_states_microvolt_per_K": {"300 K": [-364, -173, -23, 2], "600 K": [-463, -267, -88, -1], "900 K": [-529, -344, -155, -24]}, "seebeck_coefficient_by_axis_microvolt_per_K": {"a": {"300 K": [-426, -235, -95, -64], "600 K": [-561, -366, -199, -108], "900 K": [-616, -465, -281, -141]}, "c": {"300 K": [-430, -240, -108, -73], "600 K": [-585, -390, -226, -129], "900 K": [-688, -497, -312, -163]}}, "conductivity_over_relaxation_time_1e18_per_ohm_m_s": {"300 K": [0.041, 0.4, 3.1, 17], "600 K": [0.029, 0.29, 2.5, 16], "900 K": [0.021, 0.2, 1.9, 14]}, "conductivity_over_relaxation_time_by_axis_1e18_per_ohm_m_s": {"a": {"300 K": [0.046, 0.45, 3.4, 17], "600 K": [0.032, 0.31, 2.7, 16], "900 K": [0.023, 0.21, 2.0, 14]}, "c": {"300 K": [0.031, 0.3, 2.4, 17], "600 K": [0.024, 0.23, 2.1, 16], "900 K": [0.019, 0.18, 1.8, 15]}}, "undoped_seebeck_coefficient_microvolt_per_K": {"600 K": -31, "900 K": -26}, "undoped_seebeck_coefficient_with_scattering_by_density_of_states_microvolt_per_K": {"600 K": -656, "900 K": -353}, "undoped_seebeck_coefficient_by_axis_microvolt_per_K": {"a": {"600 K": 146, "900 K": 112}, "c": {"600 K": -1021, "900 K": -699}}, "undoped_conductivity_over_relaxation_time_1e18_per_ohm_m_s": {"600 K": 8.2e-05, "900 K": 0.0059}, "undoped_conductivity_over_relaxation_time_by_axis_1e18_per_ohm_m_s": {"a": {"600 K": 0.0001, "900 K": 0.0074}, "c": {"600 K": 3.7e-05, "900 K": 0.003}}, "undoped_carriers_of_each_sign_per_cm3": {"600 K": 1500000000000000.0, "900 K": 1.5e+17}, "fermi_level_above_the_conduction_band_bottom_eV": {"300 K": [-0.06, 0.0, 0.1, 0.27], "600 K": [-0.2, -0.08, 0.06, 0.24], "900 K": [-0.38, -0.21, -0.02, 0.2]}, "conductivity_mass_in_electron_masses": {"300 K": [0.68, 0.7, 0.91, 1.6], "600 K": [0.97, 0.99, 1.1, 1.7], "900 K": [1.4, 1.4, 1.5, 2.0]}, "seebeck_mass_in_electron_masses": {"300 K": [0.6, 0.61, 0.76, 2.3], "600 K": [0.89, 0.91, 1.1, 2.1], "900 K": [1.3, 1.3, 1.5, 2.0]}, "highest_power_factor_over_relaxation_time_1e10_W_per_m_K2_s": {"300 K": 7.7, "600 K": 21, "900 K": 31}, "doping_at_that_power_factor_per_cm3": {"300 K": 1e+21, "600 K": 1e+21, "900 K": 1e+21}, "seebeck_coefficient_at_that_power_factor_microvolt_per_K": {"300 K": -67, "600 K": -115, "900 K": -149}, "with_a_coefficient_of_at_least_100_microvolt_per_K": {"highest_power_factor_over_relaxation_time_1e10_W_per_m_K2_s": {"300 K": 2.9}, "doping_at_that_power_factor_per_cm3": {"300 K": 9e+19}, "seebeck_coefficient_at_that_power_factor_microvolt_per_K": {"300 K": -101}}, "gap_of_these_bands_eV": 1.15}, "ground_state": {"method": "r²SCAN+rVV10", "program": "dft", "energy_above_hull_meV_per_atom": 31, "magnetic_order": "none"}, "notes_on_the_results": {"notes": ["The undoped crystal's own electrons and holes change the coefficient by 10 μV/K or more up to 10¹⁸ per cm³ at 900 K, and the second set's often at heavier doping and lower temperature too. Those values hang on the gap, and on giving electrons and holes the same relaxation time. r²SCAN usually makes a gap too narrow. HSE06 gives these bands a gap of 1.38 eV.", "The bands have a gap of 1.15 eV, against a gap of 1.18 eV without spin–orbit coupling. r²SCAN puts empty f bands too low and filled ones too high, so these results would be unreliable if the narrow f bands of La lay near a band edge, which this calculation doesn't tell.", "Within 0.3 eV of their bottom, the conduction bands have minima at Γ (one valley) and at Γ (one valley, 0.14 eV higher).", "The sums count the calculated bands' states within 1.2 eV of the band edges, with BoltzTraP2's limit on the Fermi function's argument (fd._FD_XMAX) set to 60. For the second set, our script finds the mean squared velocity at each energy in bins of 0.005 meV, on up to eight randomly shifted k-meshes. Some of the higher conduction bands in that range were left out, which can make the values at 900 K slightly off.", "BoltzTraP2 interpolated the bands from 130 k-points that symmetry leaves distinct, and misses further points near the edges by about 2 meV. As a check, the sums were repeated with those further points in the interpolation, with other random shifts. That changes the given tables of Seebeck coefficients and conductivities by 1% or less, with a coefficient's size taken as at least 86 μV/K and at most 500.", "The undoped values hang on the gap, and the coefficient above all on the assumption that electrons and holes have the same relaxation time. At 600 K they hold only for a perfect crystal, since a real one's defects can outnumber so few carriers. At 300 K so few carriers cross the gap that they aren't given.", "The highest power factor is sought among the dopings of 10¹⁷ to 10²¹ per cm³ that give the coefficient the carriers' own sign, and leave the Fermi level within 0.5 eV of the gap. At 300, 600 and 900 K it is still rising at one of those limits. At 300 K its coefficient is under 100 μV/K in size, so the carriers' own conduction of heat would leave a poor thermoelectric."]}, "run_times": {"this_property": ["r²SCAN single point, 2 runs (14 atoms): 18 s (3×3×3 k-mesh) and 30 s (96 k-points) on 4 vCPUs (AMD EPYC).", "r²SCAN single point with band energies (14 atoms, 3×3×3 k-mesh, bands at 35 k-points): 16 s on 16 vCPUs (AMD EPYC).", "r²SCAN single point with band energies (14 atoms, 3×3×3 k-mesh, bands at 21 k-points): 50 s on 4 vCPUs (AMD EPYC).", "r²SCAN+SOC single point with band energies, 3 runs (14 atoms, 3×3×3 k-mesh): from 47 s (bands at 45 k-points) to 81 s (bands at 99 k-points) on 16 vCPUs, summing to 3.3 min.", "BoltzTraP2, band interpolation and Boltzmann transport, 2 runs (14 atoms, 44 bands): 42 s (130 irreducible k-points) and 43 s (162 irreducible k-points) on 4 vCPUs (AMD EPYC).", "BoltzTraP2, band interpolation and search for valleys (14 atoms, 44 bands, 130 irreducible k-points): 4 s on 4 vCPUs (AMD EPYC).", "Together these used 69 vCPU-minutes."]}}